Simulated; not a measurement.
{"step": "Si• + H₂ → Si–H + H", "site": "a dangling bond on Si, backed by three N", "place": "4.5 Å into the amorphous Si₃N₄ from interface 1, GaN(1-100) under Si₃N₄", "stack": "Si₃N₄ on GaN(1-100)", "series": ["the step X• + H₂ → X–H + H (X is the site's own atom), at the dangling bonds in a stack of Si₃N₄ on GaN(1-100)"], "model": "The clean cell has 298 atoms and is 12.7 × 10.4 Å in the plane. It repeats 13 Å of GaN and 11 Å of amorphous Si₃N₄, with no vacuum. In the plane the GaN has r²SCAN's lattice constant (a = 3.184 Å). The film is one small, fully bonded network of about 2.8 g/cm³, which stands in for the glass. 10% of its atoms are H, which its band edges and permittivity leave out. Each face has seven Ga–N and seven N–Si bonds to the film. In r²SCAN the highest filled level, which lies mostly on N in the film, is 0.8 eV over the channel's valence edge. One H bridges Ga and Si. The cell is one of 48 networks that were annealed by switching bonds under a model of springs, with 18 H atoms on chosen sorts of site. The learned potential PET-MAD relaxed the lowest, and r²SCAN chose among eight for a low energy, a clean gap, a small field in the channel and a usual density. The cell was aged until 47 anneals and pushes with PET-MAD proposed nothing that r²SCAN put 0.01 eV lower. r²SCAN then relaxed its atoms and its period. A real interface has many local structures, and this is only one.", "method": "Plane-wave PAW DFT in our DFT code, with waves that fade out about a cutoff of 510 eV and end at 561, the one k-point (¼, ¼, ¼) and 0.01 eV of Gaussian smearing. A model of springs sketched routes for this step, with its possible partners and the sides from which they meet. PET-MAD and another learned potential followed those, and proposed 2 routes. The meta-GGA r²SCAN took a single point at each one's top, and relaxed the ends of the lowest 1, with all atoms free in a fixed lattice. It ran a climbing-image nudged elastic band of five inner images on 1 of them. The screened hybrid HSE06 then relaxed that route's ends and band again. The values in the double range-separated hybrid HISS and the long-range corrected hybrid LC-ωPBE are single points on HSE06's structures. The values in r²SCAN+rVV10 and the GGA RPBE are single points on r²SCAN's structures. The periodic images of each stage's fitted dipole are removed by this study's own model of layered dielectrics. Every functional's start, top and end were solved with a search for lower electronic states. This is one step at one site of one model, and another mechanism can be lower. The energies have no vibrations, tunnelling or temperature.", "known_errors": "Against 10 measured activation energies of H₂'s reaction with dangling bonds and of the H's loss, with zero-point terms, HSE06 was 0.35 eV off on average (16% of their size). That missed our marks, but beat predicting no change between like cases. The others' mean misses were: HISS 0.36 eV (17%), r²SCAN 0.39 eV (18%). At the Si and Ge of a channel, its barriers counted from H₂ in the gas were on average 0.33 eV too low (21%), and its energies to free an H atom 0.48 eV too high (18%). Some of the measured barriers count from H₂ dissolved in the oxide, which could move that first error by 0.1 eV (6%) either way. Those are all in Si, SiGe, SiC or SiO₂, and no other material's, passivant's or step's energy was checked. In 162 cases drawn at random, a wider search from another seed found a top over 0.1 eV lower in r²SCAN for 11, by up to 1.05 eV (65% of its barrier). In 124 cases, VASP's r²SCAN barrier on the same structures differed by 0.01 eV on average (0.9%). A site alone was relaxed once from the clean stack's structure, with no search for lower forms. ", "notes": ["In HSE06 and r²SCAN the H that is given off ends bonded to H161, and not as a free atom.", "In HSE06, r²SCAN, r²SCAN+rVV10 and RPBE the end has an electron in the stack's own bands, or on atoms further from the site. Its energy then may depend on this thin cell, so no barrier or reaction energy uses it.", "In HISS and LC-ωPBE the end has spin or a change of bonds elsewhere in the stack. Its energy then depends on this thin cell, so no barrier or reaction energy uses it."], "conventions": "The reaction energy is the end's less the start's. Each is this route's own local minimum, with the reactants or the products side by side, and their lowest form can lie well under it. Atoms keep their numbers in the clean stack, but for added ones and the site's own H, which follow those, and z runs across the layers. Each near atom is given in one periodic image, so a bond may cross the cell's edge. An IAO charge is an atom's charge in our DFT code's intrinsic atomic orbitals.", "bonds_in_HSE06": {"broken": ["Ga145–H161", "H299–H300"], "formed": ["H161–H300", "Si165–H299"]}, "barrier_eV": {"HSE06": 0.49, "HISS": 0.54, "LC-ωPBE": 0.53, "r²SCAN": 0.45, "r²SCAN+rVV10": 0.44, "RPBE": 0.5}, "eV over the neutral dangling bond alone and H₂ in the gas": {"start": {"HSE06": 0.57, "HISS": 0.49, "LC-ωPBE": 0.53, "r²SCAN": 0.53, "r²SCAN+rVV10": 0.42, "RPBE": 0.96}, "top": {"HSE06": 1.07, "HISS": 1.02, "LC-ωPBE": 1.06, "r²SCAN": 0.98, "r²SCAN+rVV10": 0.86, "RPBE": 1.46}}, "eV over the neutral passivated site alone and a free H atom": {"start": {"HSE06": -0.13, "HISS": -0.11, "LC-ωPBE": -0.07, "r²SCAN": -0.29, "r²SCAN+rVV10": -0.37, "RPBE": -0.06}, "top": {"HSE06": 0.37, "HISS": 0.43, "LC-ωPBE": 0.46, "r²SCAN": 0.16, "r²SCAN+rVV10": 0.07, "RPBE": 0.44}}, "reaction_energy_between_the_separated_parts_eV": {"HSE06": 0.7, "HISS": 0.59, "LC-ωPBE": 0.6, "r²SCAN": 0.82, "r²SCAN+rVV10": 0.79, "RPBE": 1.02}, "agreement_of_the_functionals": {"spread_of_the_barrier": "0.10 eV, or 20% of HSE06's barrier"}, "paths": {"HSE06": {"distance_along_it_angstrom": [0.0, 0.91, 1.55, 2.66, 3.45, 3.83, 4.65], "uncorrected_energy_eV": [0.0, 0.13, 0.49, 0.3, -0.7, -0.76, -0.8], "lengths_angstrom": {"Ga145–H161": [1.54, 1.54, 1.54, 1.59, 2.33, 2.54, 3.12], "H161–H300": [2.16, 2.53, 2.61, 1.5, 0.75, 0.75, 0.75], "Si165–H299": [2.76, 2.03, 1.54, 1.46, 1.46, 1.46, 1.45], "H299–H300": [0.75, 0.77, 1.18, 2.45, 2.5, 2.35, 2.15]}}, "r²SCAN": {"distance_along_it_angstrom": [0.0, 0.79, 1.53, 2.34, 3.11, 3.94, 4.77], "uncorrected_energy_eV": [0.0, 0.08, 0.45, 0.32, -0.47, -0.73, -0.78], "lengths_angstrom": {"Ga145–H161": [1.53, 1.53, 1.53, 1.55, 1.95, 2.48, 3.11], "H161–H300": [2.17, 2.44, 2.58, 1.84, 0.8, 0.75, 0.74], "Si165–H299": [2.74, 2.09, 1.54, 1.45, 1.46, 1.46, 1.45], "H299–H300": [0.75, 0.76, 1.18, 2.16, 2.77, 2.38, 2.16]}}}, "hydrogen's_vibrations_in_r²SCAN": {"moving_atoms_with_all_others_held": ["H161", "H299", "H300"], "harmonic_modes_per_cm": {"start": [326, 463, 559, 637, 653, 736, 833, 2072, 4295], "top": ["991i", 445, 543, 651, 733, 845, 941, 1724, 2038], "end": [232, 431, 548, 722, 773, 813, 874, 2401, 4328]}, "zero_point_energy_to_add_eV": {"barrier": {"H": -0.164, "D": -0.116}, "reverse_barrier": {"H": -0.198, "D": -0.14}, "reaction_energy": {"H": 0.034, "D": 0.024}}}, "rates": {"about": "Estimates as (kT/h) exp(−barrier/kT), with any zero-point term above, and with no entropy or tunnelling. They are for atoms that already lie as at that end, so the supply of a reactant isn't in them. A barrier under 0.15 eV has none, nor has a path with no top between its ends, or an end that is held or that lies over a dip. The isotope ratio is from the harmonic partition functions of the modes above. An error of 0.1 eV is a factor of 18 at 125 °C, and of 6 at 400 °C.", "forward at 125 °C": {"log10_per_second": {"HSE06": 8.8, "HISS": 8.2, "LC-ωPBE": 8.3, "r²SCAN": 9.3, "r²SCAN+rVV10": 9.4, "RPBE": 8.7}, "spread_in_decades": 1.2, "rate_over_that_with_D_for_every_moving_H": 5.1}, "forward at 400 °C": {"log10_per_second": {"HSE06": 10.7, "HISS": 10.3, "LC-ωPBE": 10.4, "r²SCAN": 11.0, "r²SCAN+rVV10": 11.1, "RPBE": 10.6}, "spread_in_decades": 0.8, "rate_over_that_with_D_for_every_moving_H": 2.9}}, "electrons_in_HSE06": {"gap of GaN, eV": 3.21, "start": {"iao_charges": {"H299": -0.01, "H300": 0.0, "Si165": 1.12}, "hirshfeld_spins": {"Si165": 0.55}, "localised orbitals over the valence edge of GaN": [{"eV": 1.35, "spin": "up", "filling": 1.0, "largest_shares": {"Si165": 0.44, "N297": 0.08}}, {"eV": 4.15, "spin": "down", "filling": 0.0, "largest_shares": {"Si165": 0.44, "N297": 0.07}}]}, "top": {"iao_charges": {"H299": -0.1, "H300": -0.02, "Si165": 1.24}, "hirshfeld_spins": {"H300": 0.44, "Si165": 0.16, "H299": 0.07}, "localised orbitals over the valence edge of GaN": [{"eV": 1.45, "spin": "up", "filling": 1.0, "largest_shares": {"H300": 0.37, "H299": 0.14, "Si165": 0.1, "N245": 0.06}}, {"eV": 4.51, "spin": "down", "filling": 0.0, "largest_shares": {"H300": 0.33, "Si165": 0.11, "H299": 0.1}}]}, "end": {"iao_charges": {"H299": -0.15, "H300": -0.01, "Si165": 1.27}, "hirshfeld_spins": {"Ga145": 0.44, "N144": 0.09, "N273": 0.08}}}, "ends_in_HSE06": {"start": [{"atom": "H299", "bonds_angstrom": {"H300": 0.747}}, {"atom": "H300", "bonds_angstrom": {"H299": 0.747}}, {"atom": "Si165", "bonds_angstrom": {"N175": 1.697, "N268": 1.733, "N297": 1.811}, "bond_angles_degrees": [98.2, 103.1, 126.0]}], "end": [{"atom": "H299", "bonds_angstrom": {"Si165": 1.454}}, {"atom": "H300", "bonds_angstrom": {"H161": 0.745}}, {"atom": "Si165", "bonds_angstrom": {"H299": 1.454, "N175": 1.688, "N268": 1.721, "N297": 1.793}, "bond_angles_degrees": [99.4, 105.2, 105.7, 109.5, 110.2, 125.7]}]}, "near_atoms_in_HSE06_angstrom": {"start": {"H300": [0.04, -0.06, -0.57], "H299": [0.35, 0.07, 0.1], "H184": [0.73, 1.59, -0.72], "N289": [1.58, 0.27, 1.75], "H170": [0.48, -2.44, -0.35], "Si165": [-1.85, -0.16, 1.75], "N245": [-1.48, -0.49, -2.08], "N169": [0.43, -2.25, -1.35], "H161": [1.53, 0.21, -2.12], "N275": [-1.84, 1.94, -0.64], "Si238": [-2.53, 0.37, -1.07], "N183": [0.73, 2.51, -1.14], "N175": [-2.62, -0.61, 0.31], "Si233": [-1.18, -2.15, -1.84], "Si218": [1.63, -1.47, 2.24], "Si229": [1.03, 1.74, 2.48], "Si210": [-1.79, 2.59, 1.03], "N264": [-0.35, 2.82, 2.03], "N297": [-2.72, 1.4, 2.04], "N268": [-1.97, -1.59, 2.72], "H176": [-3.56, -0.99, 0.43], "Ga145": [2.07, 0.58, -3.51], "Si226": [-4.24, 0.98, 2.76], "Si204": [-3.58, -2.15, 3.02], "N177": [-4.4, -0.66, 3.14]}, "top, those over 0.1 Å from the start": {"H300": [0.0, 0.0, 0.0], "H299": [-0.52, 0.06, 1.06], "N175": [-2.78, -0.62, 0.29], "H176": [-3.75, -0.84, 0.43]}, "end, those over 0.1 Å from the start": {"H300": [0.91, 0.03, -0.2], "H299": [-0.54, 0.12, 1.38], "H161": [0.51, -0.1, -0.82], "N175": [-2.75, -0.63, 0.3], "H176": [-3.72, -0.87, 0.43], "Ga145": [2.12, 0.53, -3.42]}}, "run_times": ["r²SCAN relaxation in our DFT code (298 atoms): 88 s on 16 vCPUs (AMD EPYC).", "r²SCAN single point with a search for lower states in our DFT code, 5 runs (297 to 299 atoms): 146 to 450 s each on 16 vCPUs (AMD EPYC, Intel Xeon).", "sketches of the reaction's routes from a model of springs: 5 s on 2 vCPUs (AMD EPYC).", "searches for saddles and their ends with a learned potential, and not DFT (299 atoms): 18 s on one shared H100.", "r²SCAN single point in our DFT code, 2 runs (299 atoms): 198 to 247 s each on 16 vCPUs (AMD EPYC 9755, Intel Xeon).", "r²SCAN relaxation of a reaction's end in our DFT code, 3 runs (297 to 299 atoms): 184 to 1,082 s each on 16 vCPUs (AMD EPYC, AMD EPYC 9755, Intel Xeon).", "search of the reaction's routes with the learned potential PET-MAD (299 atoms): 1,783 s on 16 vCPUs (AMD EPYC).", "r²SCAN elastic band in our DFT code (299 atoms): 1,661 s on 32 vCPUs (AMD EPYC).", "HSE06 relaxation in our DFT code (298 atoms): 22 s on one H200.", "HSE06 single point with a search for lower states in our DFT code (298 atoms): 43 s on one H200.", "HSE06 relaxation of a reaction's end in our DFT code, 2 runs (297 to 299 atoms): 744 to 1,321 s each on 32 vCPUs (Intel Xeon).", "HSE06 relaxation of a reaction's end in our DFT code (299 atoms): 27 s on one H100.", "HSE06 elastic band in our DFT code (299 atoms): 274 s on one H100.", "HSE06 single point with a search for lower states in our DFT code, 3 runs (299 atoms): 831 to 3,296 s each on 32 vCPUs (AMD EPYC, Intel Xeon).", "HSE06 single point with a search for lower states in our DFT code (297 atoms): 41 s on one H100.", "HISS single point with a search for lower states in our DFT code, 3 runs (299 atoms): 926 to 1,759 s each on 32 vCPUs (AMD EPYC, Intel Xeon).", "HISS single point with a search for lower states in our DFT code (298 atoms): 59 s on one H200.", "HISS single point with a search for lower states in our DFT code (297 atoms): 56 s on one H100.", "RPBE single point with a search for lower states in our DFT code, 5 runs (297 to 299 atoms): 155 to 388 s each on 16 vCPUs (AMD EPYC, Intel Xeon).", "r²SCAN+rVV10 single point with a search for lower states in our DFT code, 5 runs (297 to 299 atoms): 221 to 584 s each on 16 vCPUs (AMD EPYC, Intel Xeon).", "LC-ωPBE single point with a search for lower states in our DFT code, 2 runs (299 atoms): 3,203 to 3,697 s each on 32 vCPUs (Intel Xeon).", "LC-ωPBE single point with a search for lower states in our DFT code (298 atoms): 82 s on one H200.", "LC-ωPBE single point with a search for lower states in our DFT code, 2 runs (297 to 299 atoms): 89 to 111 s each on one H100.", "r²SCAN displacements of hydrogen in our DFT code, 3 runs (299 atoms): 1,194 to 2,829 s each on 16 vCPUs (AMD EPYC, Intel Xeon)."]}